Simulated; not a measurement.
{"material": "amorphous SiO₂/largely crystalline HfO₂ with an oxide layer of 75% Dy and 25% Sm", "family": "dipole layers between amorphous silica and largely crystalline hafnia", "design": {"dopant": "Dy", "codopant": "Sm", "share": 25}, "added_cations_1e14_per_cm2": {"Dy": 5.44, "Sm": 1.81}, "method": "Learned potentials made this structure. NEP89 quenched the two films, and PET-MAD relaxed them, and then, with every mass set to 25 u, melted the middle of the stack at 5000 K, held it at 3200 K for 4.5 ps, cooled it to 1400 K in 9 ps and then to 100 K, and relaxed it. r²SCAN in our DFT code at 500 eV (PAW, Γ point, dipole correction) then relaxed it for up to 12 steps, towards 0.12 eV/Å. Atoms tagged 0 stayed where the potentials put them, and those tagged 2 moved as one body. The undoped stacks' and crystalline oxides' values were calculated beforehand in our DFT code, with the same PAW files. A threshold shift is the vacuum step of a blank, which is the same stack with a layer of HfO₂, less this stack's. The learned potential is poor for open 4f shells, so it melted Y in place of Dy, and only the DFT relaxation tells the two apart. There Dy is trivalent, with its 4f electrons held in the core, so their levels are left out of the gap. The learned potential is poor for open 4f shells, so it melted Y in place of Sm, and only the DFT relaxation tells the two apart. There Sm is trivalent, with its 4f electrons held in the core, so their levels are left out of the gap.", "check_against_measurements": "This method missed its check: for six elements, differences between mean shifts were 0.32 V off, where 0.25 was allowed and predicting no change gives 0.44. That supports a large change's direction, and not its size. The other quantities are unchecked. Measured with Dy alone, in other stacks: about −0.25 V from a 1 nm cap, of which an unknown share reached the interface (Van Elshocht et al., Journal of Vacuum Science and Technology B 27, 209, 2009). No measured shift was compared for Sm.", "limits": "There is no silicon channel, gate metal or fixed charge, and the layer was put at the interface by hand. The potentials have no explicit long-range electrostatics. PET-MAD's energies favour large dipoles more than r²SCAN's do, so it probably exaggerates differences between layers. The slab's free faces can set its gap. The melt's height is fixed by an assumed volume for each oxide, which the added thickness mostly repeats.", "note": "This is one small glass. Its step scatters from glass to glass by 0.6 to 1.2 V, depending on the layer, so only the mean of many is a prediction. A state's shares are as our DFT code divides it among the atoms, and another division would give other shares.", "caution": "Some of these results are doubtful; see the notes after them.", "zero_of_the_shifts": "The blank only adds HfO₂ to HfO₂, which should shift nothing, yet its vacuum step lies 0.26 ± 0.05 V from that of the stack with no layer, for an unknown cause. So the zero of these shifts is unsure by about that much, and those from the blank were mostly more negative than the measured ones.", "threshold_shift_of_all_cells_V": {"mean": -0.396, "standard_error": 0.062, "cells": 128, "mean_from_the_stack_with_no_layer": -0.131}, "r2SCAN": {"vacuum_step_hafnia_less_silica_eV": -1.896, "slab_gap_eV": 3.626, "highest_filled_state_shares": {"O": 0.95, "Si": 0.04, "Hf": 0.0, "Sm": 0.01, "Dy": 0.0}, "lowest_empty_state_shares": {"O": 0.43, "Si": 0.0, "Hf": 0.57, "Sm": 0.0, "Dy": 0.0}, "threshold_shift_V": 0.927, "largest_force_left_eV_per_angstrom": 0.104, "dopants": {"Dy": {"effective_coordination_number": 4.86, "oxygen_bond_angstrom": 2.249, "share_of_its_oxygens_on_Si": 0.46, "share_of_its_oxygens_on_Hf": 0.62}, "Sm": {"effective_coordination_number": 4.94, "oxygen_bond_angstrom": 2.288, "share_of_its_oxygens_on_Si": 0.64, "share_of_its_oxygens_on_Hf": 0.36}}, "Si_O_Si_bridges": 37, "oxygens_on_one_Si": 22, "O_O_bonds": 0}, "structure_from_the_learned_potentials": {"cell_angstrom": [10.5, 10.5, 30.0], "elements": "O O O Si O O Si O O Si Si Si O O Si Si O Si O Si O Si Si Si O O Si O Si O O O Si Si O O Si O O Si O O Si O O O O O O O O O O Si O Si Si O O Si O O O O O O O O Si O O O O Hf Hf O O O O O O O O Hf Hf O O Hf O O O Hf O O O O Hf Hf O O O O Hf O Hf O O O Hf O Hf Hf O O O O O Hf Hf Hf O O O Hf Hf O O Hf O Hf O O O Hf O Hf O O O O Hf O Hf O O O O Sm Dy O O O O Dy O Dy Dy O Sm O O Dy O Dy", "tags": "01101111001111000100001000001101110101111011110100001100111001111000101021211221222121121211111111222211122221221211122112212211122222112112221111111111111111111111", "positions_angstrom": [[9.99, 1.163, 5.676], [1.368, 0.806, 12.639], [9.497, 4.112, 16.538], [6.334, 0.602, 7.465], [10.226, 8.272, 9.657], [0.256, 6.106, 15.458], [0.015, 4.452, 15.22], [1.971, 7.658, 10.957], [8.33, 4.993, 8.168], [7.31, 4.896, 9.432], [0.908, 3.142, 9.16], [5.761, 7.622, 10.026], [0.415, 9.142, 12.074], [1.254, 3.423, 15.596], [10.016, 8.405, 8.056], [2.273, 7.023, 7.286], [2.165, 5.665, 6.388], [8.385, 10.312, 17.811], [5.89, 4.426, 8.752], [10.462, 2.546, 6.465], [2.137, 4.033, 8.457], [7.879, 7.685, 6.242], [7.988, 3.641, 16.995], [8.198, 4.75, 6.551], [9.816, 9.944, 7.555], [5.176, 10.099, 6.914], [4.969, 8.501, 7.135], [7.59, 0.715, 6.447], [6.962, 1.636, 14.734], [6.87, 6.491, 9.823], [8.616, 7.689, 7.68], [7.184, 2.823, 15.845], [3.252, 4.187, 12.244], [0.298, 7.824, 11.102], [2.608, 6.528, 8.811], [7.707, 4.167, 10.753], [9.007, 10.452, 6.23], [4.202, 2.912, 11.893], [0.069, 4.167, 10.007], [6.886, 10.402, 10.479], [1.784, 3.496, 12.551], [3.49, 7.952, 6.691], [6.16, 5.6, 18.371], [10.163, 6.616, 11.872], [8.305, 0.01, 11.239], [8.328, 1.015, 14.122], [8.546, 9.016, 5.479], [4.438, 7.14, 10.869], [6.987, 0.029, 8.83], [0.841, 7.789, 7.335], [8.214, 6.169, 5.708], [1.482, 3.083, 6.104], [4.14, 0.48, 13.105], [5.072, 1.648, 12.416], [6.249, 7.796, 6.398], [5.566, 3.624, 7.353], [3.012, 6.534, 10.349], [2.173, 2.125, 20.856], [1.557, 2.05, 10.259], [2.477, 4.132, 6.872], [10.492, 2.224, 8.047], [9.304, 9.115, 14.053], [6.337, 8.905, 10.825], [5.813, 0.965, 11.116], [6.108, 0.344, 15.286], [5.664, 2.043, 7.666], [4.088, 3.887, 6.725], [4.992, 8.235, 8.724], [1.105, 2.192, 11.835], [6.736, 4.058, 6.304], [2.919, 5.054, 10.915], [9.41, 3.754, 6.121], [3.541, 0.405, 22.508], [10.415, 0.42, 20.518], [2.128, 5.662, 22.992], [9.312, 0.802, 16.971], [7.348, 5.144, 17.318], [8.749, 2.163, 24.472], [8.751, 9.159, 24.473], [4.518, 10.006, 19.51], [1.013, 0.412, 22.707], [6.264, 3.913, 22.708], [0.691, 9.163, 24.519], [8.496, 3.678, 20.22], [10.045, 0.411, 24.099], [8.74, 10.404, 19.455], [2.832, 8.254, 13.686], [2.129, 9.162, 22.993], [6.808, 0.264, 18.008], [8.75, 5.663, 24.475], [8.385, 8.852, 17.085], [1.266, 3.889, 19.859], [9.977, 4.688, 19.317], [1.56, 2.623, 18.29], [6.13, 4.489, 19.595], [3.407, 3.896, 19.393], [4.426, 8.416, 20.658], [2.987, 1.158, 19.164], [8.792, 7.406, 22.515], [3.499, 9.159, 24.466], [8.793, 0.407, 22.516], [0.69, 2.163, 24.52], [1.122, 7.659, 20.203], [2.509, 9.006, 20.92], [4.111, 6.876, 14.471], [6.265, 0.414, 22.707], [3.539, 3.909, 22.509], [1.011, 3.912, 22.704], [4.792, 7.412, 24.094], [1.736, 5.267, 18.05], [7.381, 9.163, 23.0], [2.127, 2.163, 22.992], [6.735, 9.09, 20.863], [5.938, 2.162, 24.521], [5.922, 7.595, 14.497], [7.262, 2.121, 20.91], [10.422, 9.032, 21.075], [4.792, 0.411, 24.093], [10.045, 3.911, 24.098], [9.564, 0.264, 12.709], [3.34, 1.306, 17.11], [1.014, 7.411, 22.706], [6.266, 7.413, 22.709], [4.758, 3.59, 20.671], [4.792, 3.911, 24.093], [5.939, 5.661, 24.521], [9.696, 7.294, 19.396], [3.142, 6.959, 17.576], [1.398, 7.794, 18.187], [7.379, 2.163, 22.999], [3.497, 2.16, 24.463], [3.499, 5.663, 24.464], [0.692, 5.661, 24.519], [10.044, 7.411, 24.098], [3.885, 8.312, 16.3], [8.063, 7.471, 20.35], [3.541, 7.407, 22.508], [4.876, 1.795, 20.005], [6.608, 7.029, 19.02], [8.79, 3.91, 22.516], [7.38, 5.662, 23.001], [5.939, 9.164, 24.52], [6.456, 0.459, 19.9], [1.651, 5.747, 20.877], [8.027, 2.91, 18.411], [3.853, 5.199, 13.335], [3.777, 7.094, 19.51], [9.513, 4.501, 11.812], [0.676, 8.244, 14.565], [3.058, 5.871, 15.833], [9.689, 4.203, 13.92], [9.986, 2.201, 12.0], [4.765, 5.536, 17.591], [3.788, 10.302, 15.481], [10.109, 2.479, 20.542], [10.238, 6.12, 17.662], [2.676, 9.656, 12.065], [7.84, 5.619, 20.963], [0.817, 1.289, 16.662], [1.225, 0.175, 19.035], [1.537, 10.095, 15.426], [7.412, 9.026, 15.129], [6.099, 2.266, 13.507], [3.002, 3.891, 16.993]]}, "structure_after_r2SCAN": {"cell_angstrom": [10.5, 10.5, 30.0], "elements": "O O O Si O O Si O O Si Si Si O O Si Si O Si O Si O Si Si Si O O Si O Si O O O Si Si O O Si O O Si O O Si O O O O O O O O O O Si O Si Si O O Si O O O O O O O O Si O O O O Hf Hf O O O O O O O O Hf Hf O O Hf O O O Hf O O O O Hf Hf O O O O Hf O Hf O O O Hf O Hf Hf O O O O O Hf Hf Hf O O O Hf Hf O O Hf O Hf O O O Hf O Hf O O O O Hf O Hf O O O O Sm Dy O O O O Dy O Dy Dy O Sm O O Dy O Dy", "tags": "01101111001111000100001000001101110101111011110100001100111001111000101021211221222121121211111111222211122221221211122112212211122222112112221111111111111111111111", "positions_angstrom": [[9.99, 1.163, 5.676], [1.428, 0.81, 12.613], [9.431, 4.004, 16.57], [6.334, 0.602, 7.465], [10.202, 8.196, 9.663], [0.036, 6.017, 15.363], [-0.128, 4.351, 15.207], [1.987, 7.649, 10.938], [8.33, 4.993, 8.168], [7.31, 4.896, 9.432], [0.905, 3.149, 9.151], [5.768, 7.614, 10.019], [0.44, 9.176, 12.013], [1.167, 3.388, 15.534], [10.016, 8.405, 8.056], [2.273, 7.023, 7.286], [2.165, 5.665, 6.388], [8.058, 10.325, 17.702], [5.89, 4.426, 8.752], [10.462, 2.546, 6.465], [2.137, 4.033, 8.457], [7.879, 7.685, 6.242], [7.895, 3.547, 16.948], [8.198, 4.75, 6.551], [9.816, 9.944, 7.555], [5.176, 10.099, 6.914], [4.969, 8.501, 7.135], [7.59, 0.715, 6.447], [6.903, 1.558, 14.672], [6.891, 6.495, 9.824], [8.616, 7.689, 7.68], [7.13, 2.725, 15.788], [3.207, 4.154, 12.237], [0.331, 7.825, 11.099], [2.608, 6.528, 8.811], [7.667, 4.136, 10.744], [9.007, 10.452, 6.23], [4.13, 2.861, 11.883], [0.068, 4.184, 9.99], [6.873, 10.395, 10.465], [1.714, 3.508, 12.524], [3.49, 7.952, 6.691], [6.032, 5.548, 18.199], [10.29, 6.695, 12.072], [8.3, -0.006, 11.209], [8.272, 0.931, 14.064], [8.546, 9.016, 5.479], [4.451, 7.112, 10.857], [6.987, 0.029, 8.83], [0.841, 7.789, 7.335], [8.214, 6.169, 5.708], [1.482, 3.083, 6.104], [4.142, 0.428, 13.062], [5.043, 1.617, 12.382], [6.249, 7.796, 6.398], [5.566, 3.624, 7.353], [3.026, 6.514, 10.341], [2.06, 2.243, 20.765], [1.558, 2.055, 10.233], [2.477, 4.132, 6.872], [10.492, 2.224, 8.047], [9.231, 9.022, 13.928], [6.324, 8.9, 10.827], [5.797, 0.96, 11.08], [6.025, 0.273, 15.183], [5.664, 2.043, 7.666], [4.088, 3.887, 6.725], [4.992, 8.235, 8.724], [1.102, 2.166, 11.806], [6.736, 4.058, 6.304], [2.922, 5.039, 10.91], [9.41, 3.754, 6.121], [3.277, 0.475, 22.404], [9.979, 0.467, 20.447], [1.865, 5.732, 22.889], [9.049, 0.805, 16.934], [7.231, 5.048, 17.182], [8.485, 2.233, 24.369], [8.487, 9.229, 24.37], [4.264, 10.063, 19.513], [0.75, 0.482, 22.604], [6.001, 3.983, 22.604], [0.428, 9.233, 24.416], [8.277, 3.754, 20.146], [9.781, 0.481, 23.996], [8.357, 10.385, 19.369], [2.839, 8.227, 13.63], [1.866, 9.232, 22.89], [6.493, 0.314, 17.879], [8.486, 5.733, 24.371], [8.088, 8.87, 16.995], [1.107, 3.948, 19.761], [9.769, 4.733, 19.261], [1.541, 2.63, 18.249], [5.969, 4.488, 19.461], [3.21, 4.261, 19.43], [4.212, 8.455, 20.65], [2.693, 1.015, 19.136], [8.529, 7.476, 22.412], [3.236, 9.23, 24.362], [8.529, 0.477, 22.413], [0.427, 2.233, 24.417], [0.793, 7.733, 20.171], [2.253, 9.047, 20.802], [4.022, 6.826, 14.479], [6.002, 0.484, 22.604], [3.276, 3.979, 22.406], [0.748, 3.982, 22.601], [4.529, 7.482, 23.991], [1.501, 5.237, 17.944], [7.117, 9.233, 22.897], [1.864, 2.233, 22.889], [6.423, 9.129, 20.75], [5.675, 2.232, 24.417], [5.834, 7.511, 14.455], [6.943, 2.198, 20.819], [10.105, 9.102, 21.052], [4.528, 0.481, 23.99], [9.781, 3.981, 23.995], [9.547, 0.231, 12.677], [3.048, 0.999, 17.092], [0.75, 7.481, 22.603], [6.002, 7.483, 22.606], [4.548, 3.627, 20.543], [4.529, 3.982, 23.99], [5.676, 5.732, 24.418], [9.458, 7.348, 19.288], [2.982, 6.934, 17.553], [1.254, 7.769, 18.192], [7.116, 2.233, 22.896], [3.234, 2.23, 24.36], [3.236, 5.733, 24.361], [0.429, 5.731, 24.416], [9.781, 7.481, 23.995], [3.788, 8.235, 16.282], [7.786, 7.544, 20.18], [3.278, 7.478, 22.404], [4.596, 1.937, 19.605], [6.541, 6.987, 18.76], [8.526, 3.98, 22.413], [7.116, 5.733, 22.898], [5.675, 9.234, 24.417], [6.134, 0.551, 19.754], [1.394, 5.849, 20.784], [7.872, 2.861, 18.387], [3.796, 5.132, 13.361], [3.836, 7.148, 19.403], [9.486, 4.511, 11.855], [0.565, 8.031, 14.3], [2.808, 5.89, 15.791], [9.494, 3.976, 13.973], [9.985, 2.15, 11.961], [4.632, 5.49, 17.414], [3.622, 10.182, 15.42], [9.888, 2.52, 20.5], [10.055, 6.127, 17.582], [2.696, 9.648, 12.031], [7.58, 5.71, 20.868], [0.644, 1.197, 16.544], [0.829, 0.225, 19.016], [1.373, 9.944, 15.261], [7.311, 8.972, 14.978], [6.067, 2.25, 13.46], [2.846, 3.904, 16.933]]}, "notes_on_the_results": {"known_limit": "Where our DFT code holds a lanthanide's 4f shell in the core, it uses pslibrary's PAW files with an added f projector. That projector was set by agreement with VASP, so a repeat in VASP isn't wholly independent. "}, "run_times": ["melt and quench of 2 cells with the learned potential PET-MAD, 64 runs (164 atoms): 2,102 to 5,793 s each on 4 vCPUs (AMD EPYC, Intel Xeon).", "r²SCAN relaxation in our DFT code, 128 runs (164 atoms): 162 to 1,256 s each on 16 vCPUs (AMD EPYC, Intel Xeon).", "HSE06 single point in our DFT code, 4 runs (164 atoms): 432 to 1,277 s each on 16 vCPUs (AMD EPYC, Intel Xeon)."]}